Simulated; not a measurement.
{"material": "amorphous Zr₀.₈Sm₀.₂O₁.₃₈N₀.₃₅ on 4H-SiC", "family": "amorphous insulators on GaN and silicon carbide", "design": {"channel": "4H-SiC", "host": "Zr", "guest": "Sm", "share": 0.2, "nitrogen": 0.2}, "what": "one cell of amorphous Zr₀.₈Sm₀.₂O₁.₃₈N₀.₃₅", "formula": "Sm7Zr30N13O51", "method": "Quenched from the melt with the learned potential PET-MAD, which also gave the vibrations, and relaxed with its cell in r²SCAN (our DFT code). The gap with vibrations is from one snapshot, so its difference from the gap at rest is noisy. A gap is at Γ. It passes over one filled level for every 20 anions, and up to as many empty ones that are spread over fewer than ten atoms. The optical permittivity is from r²SCAN in VASP.", "check_against_measurements": {"summary": "Barriers for holes were compared with 18 photoemission values from three groups, mostly of simple oxides on GaN. A change of insulator within one group's values was 0.63 eV off, against 1.03 eV for predicting no change, but among the metal oxides alone it was hardly better than predicting no change. Barriers for electrons failed the same check (1.6 eV off, no better than no change), and oxynitrides, the interface's own dipole and the other properties are unchecked.", "properties": {"barrier for holes": {"bar": "missed, with an error in a change of 0.63 eV, where 0.5 was allowed and predicting no change gives 1.03", "least_change_taken_as_resolved": "0.65 eV"}}, "failed": {"barrier for electrons": "an error in a change of 1.63 eV, against a bar of 0.50 and 1.60 for predicting no change"}}, "known_limit": "Against 12 measured cases on GaN and SiC, ten of this method's conduction edges were within about 0.8 eV, as often high as low. MgO's was about 3 eV too low, and that of an oxide of Al and Ti 1.5 eV too high. So a change in the barrier for electrons between insulators was no better than predicting none. Where our DFT code holds a lanthanide's 4f shell in the core, it uses pslibrary's PAW files with an added f projector. That projector was set by agreement with VASP, so a repeat in VASP isn't wholly independent.", "caveats": ["The learned potential treated Sm as Y. DFT has Sm with its 4f shell in the core, so the edges leave out any 4f levels.", "By our own rule, a cell is partly crystallised if its cations' strongest Bragg peak is over half a perfect crystal's. Glassy ones have 0.15 to 0.4 of it, and some lie between.", "The hybrid's gaps of these glasses can miss those of real films by about 2 eV either way. Silica's is 9.9 eV against a measured 8.9 (Afanas'ev and Stesmans, 2000), and MgO's barriers on GaN are 2.3 eV for holes and 0.1 for electrons, against a measured 1.2 and 2.8 (Supardan and colleagues, 2019)."], "quench_ps": 13.8, "partly_crystallised": false, "density_g_cm3": 5.799, "optical_permittivity_zz": 5.05, "gap_ev": {"r2scan": 3.337, "hse06": 4.182, "dielectric_dependent_pbe0": 4.506, "dielectric_dependent_pbe0_with_vibrations": 4.452}, "cations": {"Sm": {"anions_around": 6.714, "median_bond_angstrom": 2.368}, "Zr": {"anions_around": 6.333, "median_bond_angstrom": 2.148}}, "largest_force_left_ev_angstrom": 0.035, "structure_from_learned_potential": {"lattice_angstrom": [[11.052, 0.0, 0.0], [0.0, 11.052, 0.0], [0.0, 0.0, 11.052]], "sites_fractional": [["O", 0.4945, 0.6002, 0.4397], ["O", 0.7072, 0.4289, 0.5123], ["O", 0.2004, 0.1797, 0.8055], ["O", 0.4027, 0.772, 0.3015], ["Zr", 0.5308, 0.0429, 0.5854], ["N", 0.8885, 0.2834, 0.6111], ["O", 0.9237, 0.2822, 0.3212], ["O", 0.431, 0.594, 0.0387], ["N", 0.7004, 0.9681, 0.6549], ["Sm", 0.8859, 0.6409, 0.2514], ["Zr", 0.4027, 0.3925, 0.0558], ["O", 0.9762, 0.1053, 0.7588], ["O", 0.5403, 0.024, 0.9301], ["Sm", 0.0678, 0.0043, 0.4562], ["O", 0.6575, 0.2822, 0.3223], ["O", 0.9374, 0.022, 0.2462], ["Zr", 0.342, 0.9207, 0.3783], ["O", 0.7947, 0.7527, 0.7902], ["O", 0.8957, 0.8093, 0.1466], ["O", 0.2024, 0.7574, 0.128], ["Zr", 0.321, 0.232, 0.4946], ["Zr", 0.3681, 0.0365, 0.866], ["O", 0.4148, 0.1782, 0.6648], ["Zr", 0.3317, 0.3161, 0.7828], ["O", 0.4232, 0.2316, 0.921], ["Zr", 0.8057, 0.1288, 0.6968], ["Zr", 0.8019, 0.2301, 0.4446], ["Zr", 0.3133, 0.8175, 0.6737], ["N", 0.7014, 0.7334, 0.5471], ["O", 0.7336, 0.4873, 0.7472], ["Zr", 0.7706, 0.9511, 0.1894], ["N", 0.1975, 0.0036, 0.2764], ["O", 0.0782, 0.6243, 0.9203], ["Zr", 0.6304, 0.7963, 0.7094], ["Sm", 0.3095, 0.6162, 0.2248], ["O", 0.2513, 0.4353, 0.1496], ["Sm", 0.8277, 0.5798, 0.5933], ["Zr", 0.8624, 0.7678, 0.9556], ["Zr", 0.0577, 0.2598, 0.6816], ["Zr", 0.0819, 0.0455, 0.9021], ["O", 0.9518, 0.0989, 0.0076], ["Zr", 0.1954, 0.7793, 0.9508], ["N", 0.7896, 0.6026, 0.0278], ["O", 0.4844, 0.4729, 0.2168], ["Zr", 0.5838, 0.7455, 0.3694], ["Zr", 0.5755, 0.4377, 0.3745], ["Zr", 0.5418, 0.8606, 0.0237], ["Zr", 0.3796, 0.5305, 0.5636], ["N", 0.45, 0.935, 0.7156], ["O", 0.2318, 0.2696, 0.3403], ["O", 0.752, 0.825, 0.3279], ["O", 0.8844, 0.0711, 0.5183], ["N", 0.4268, 0.0982, 0.4141], ["O", 0.0179, 0.5186, 0.1794], ["O", 0.5185, 0.8873, 0.4701], ["O", 0.5682, 0.9759, 0.1838], ["N", 0.6061, 0.4147, 0.9962], ["N", 0.4678, 0.4486, 0.7214], ["O", 0.1468, 0.1645, 0.5481], ["O", 0.4613, 0.6861, 0.6718], ["Zr", 0.1374, 0.5527, 0.7593], ["Sm", 0.0903, 0.4342, 0.0184], ["O", 0.3667, 0.8765, 0.976], ["O", 0.2825, 0.6824, 0.818], ["Zr", 0.0928, 0.6907, 0.485], ["N", 0.4456, 0.3703, 0.4868], ["O", 0.7059, 0.2441, 0.8107], ["Zr", 0.2447, 0.1603, 0.1876], ["O", 0.2138, 0.5628, 0.3922], ["O", 0.2329, 0.6412, 0.6087], ["O", 0.7344, 0.8932, 0.0091], ["O", 0.6548, 0.1939, 0.5787], ["O", 0.2216, 0.3895, 0.6376], ["O", 0.0947, 0.2577, 0.1404], ["O", 0.5665, 0.7275, 0.889], ["O", 0.9618, 0.8394, 0.5196], ["O", 0.0558, 0.7699, 0.3169], ["O", 0.7335, 0.1394, 0.1356], ["O", 0.7084, 0.0547, 0.3746], ["Zr", 0.0678, 0.8851, 0.179], ["Zr", 0.4413, 0.5902, 0.848], ["O", 0.0118, 0.6261, 0.6548], ["N", 0.2923, 0.449, 0.9036], ["O", 0.692, 0.5747, 0.2886], ["N", 0.0381, 0.8718, 0.9709], ["Zr", 0.9125, 0.2081, 0.1418], ["O", 0.9585, 0.5673, 0.4283], ["Zr", 0.6154, 0.5762, 0.1129], ["Zr", 0.7921, 0.9005, 0.4964], ["Zr", 0.7733, 0.4487, 0.9242], ["Sm", 0.6146, 0.1966, 0.9808], ["N", 0.2279, 0.8703, 0.5131], ["O", 0.2161, 0.9213, 0.8035], ["O", 0.5873, 0.7481, 0.1654], ["O", 0.044, 0.4011, 0.8105], ["Sm", 0.0904, 0.4123, 0.3222], ["O", 0.8885, 0.3451, 0.0219], ["O", 0.2288, 0.0732, 0.0165], ["Zr", 0.5603, 0.1295, 0.2818], ["Zr", 0.6248, 0.3601, 0.6647], ["O", 0.4321, 0.216, 0.1599]]}, "structure_after_r2scan": {"lattice_angstrom": [[10.958, 0.026, -0.149], [0.026, 11.05, -0.064], [-0.149, -0.064, 11.324]], "sites_fractional": [["O", 0.4994, 0.6023, 0.4434], ["O", 0.7035, 0.4166, 0.5103], ["O", 0.2105, 0.1747, 0.7992], ["O", 0.4027, 0.7666, 0.3013], ["Zr", 0.5315, 0.0425, 0.5876], ["N", 0.8942, 0.2825, 0.6036], ["O", 0.9115, 0.2833, 0.319], ["O", 0.4328, 0.5927, 0.0374], ["N", 0.7002, 0.9663, 0.6561], ["Sm", 0.8886, 0.6411, 0.253], ["Zr", 0.4075, 0.3871, 0.0484], ["O", 0.9792, 0.1082, 0.7553], ["O", 0.5363, 0.0193, 0.9344], ["Sm", 0.0674, 0.0067, 0.449], ["O", 0.6489, 0.2795, 0.3219], ["O", 0.9419, 0.0254, 0.2404], ["Zr", 0.3442, 0.9171, 0.3803], ["O", 0.7934, 0.7492, 0.7983], ["O", 0.8981, 0.811, 0.1504], ["O", 0.2017, 0.7604, 0.1213], ["Zr", 0.3266, 0.2333, 0.4932], ["Zr", 0.3617, 0.0381, 0.8751], ["O", 0.4385, 0.2032, 0.6566], ["Zr", 0.3361, 0.3178, 0.7801], ["O", 0.4265, 0.2315, 0.9191], ["Zr", 0.8085, 0.1306, 0.6882], ["Zr", 0.7962, 0.2286, 0.4421], ["Zr", 0.3102, 0.8234, 0.678], ["N", 0.7025, 0.7319, 0.5518], ["O", 0.7222, 0.4794, 0.7464], ["Zr", 0.7689, 0.949, 0.1976], ["N", 0.2047, 0.0037, 0.2733], ["O", 0.079, 0.6244, 0.9185], ["Zr", 0.6342, 0.7949, 0.7105], ["Sm", 0.2898, 0.6085, 0.2242], ["O", 0.2589, 0.4154, 0.1409], ["Sm", 0.8277, 0.5679, 0.5975], ["Zr", 0.859, 0.7715, 0.963], ["Zr", 0.0625, 0.2615, 0.6796], ["Zr", 0.0759, 0.0478, 0.9019], ["O", 0.9446, 0.1112, 0.9973], ["Zr", 0.1899, 0.7801, 0.948], ["N", 0.7901, 0.604, 0.0324], ["O", 0.4867, 0.4675, 0.2125], ["Zr", 0.5839, 0.7426, 0.3666], ["Zr", 0.5723, 0.4381, 0.3736], ["Zr", 0.539, 0.859, 0.0268], ["Zr", 0.3782, 0.541, 0.5585], ["N", 0.4394, 0.9512, 0.7158], ["O", 0.2412, 0.2697, 0.3397], ["O", 0.756, 0.8206, 0.3323], ["O", 0.8799, 0.0676, 0.5191], ["N", 0.4292, 0.0969, 0.4171], ["O", 0.0484, 0.5312, 0.1878], ["O", 0.5259, 0.8888, 0.4665], ["O", 0.5658, 0.9714, 0.1851], ["N", 0.6053, 0.4173, 0.9912], ["N", 0.4615, 0.4567, 0.7184], ["O", 0.1513, 0.172, 0.5426], ["O", 0.4602, 0.6955, 0.6722], ["Zr", 0.1394, 0.5506, 0.7598], ["Sm", 0.0877, 0.4301, 0.0174], ["O", 0.3606, 0.8803, 0.9801], ["O", 0.2832, 0.6858, 0.8193], ["Zr", 0.0944, 0.6916, 0.4902], ["N", 0.4443, 0.3779, 0.487], ["O", 0.701, 0.2389, 0.7955], ["Zr", 0.247, 0.1646, 0.188], ["O", 0.2241, 0.5584, 0.4072], ["O", 0.2321, 0.6452, 0.6149], ["O", 0.7324, 0.8953, 0.0169], ["O", 0.6575, 0.1879, 0.5686], ["O", 0.2145, 0.3924, 0.6451], ["O", 0.088, 0.2582, 0.1535], ["O", 0.563, 0.7337, 0.8887], ["O", 0.963, 0.8365, 0.5175], ["O", 0.0689, 0.7719, 0.3193], ["O", 0.7324, 0.1345, 0.1418], ["O", 0.7131, 0.0521, 0.3663], ["Zr", 0.0731, 0.8837, 0.1791], ["Zr", 0.4419, 0.5927, 0.849], ["O", 0.015, 0.6269, 0.6551], ["N", 0.2946, 0.4492, 0.8995], ["O", 0.6894, 0.5731, 0.2925], ["N", 0.0329, 0.8772, 0.9747], ["Zr", 0.9089, 0.2043, 0.1433], ["O", 0.9643, 0.5651, 0.4301], ["Zr", 0.6127, 0.5727, 0.1171], ["Zr", 0.7901, 0.8956, 0.4996], ["Zr", 0.7691, 0.4551, 0.9229], ["Sm", 0.6303, 0.1907, 0.9733], ["N", 0.2316, 0.869, 0.5119], ["O", 0.2078, 0.9195, 0.8076], ["O", 0.5923, 0.7464, 0.1646], ["O", 0.0392, 0.4021, 0.8082], ["Sm", 0.0849, 0.4034, 0.3338], ["O", 0.8761, 0.3453, 0.0281], ["O", 0.2216, 0.0853, 0.0157], ["Zr", 0.5565, 0.1257, 0.2808], ["Zr", 0.6084, 0.3525, 0.6564], ["O", 0.4321, 0.2097, 0.1577]]}, "run_times": ["r²SCAN and HSE06 on the channel's crystal in our DFT code (8 atoms): 8 s on 16 vCPUs (Intel Xeon).", "melt, quench and vibrations of the glass with PET-MAD, 6 runs (101 atoms): 1,404 to 2,249 s each on 4 vCPUs (AMD EPYC, Intel Xeon).", "r²SCAN relaxation of the glass in our DFT code, 6 runs (101 atoms): 191 to 884 s each on 16 vCPUs (AMD EPYC, Intel Xeon).", "levels of the glass in our DFT code, once with HSE06 and twice with dielectric-dependent PBE0, 6 runs (101 atoms): 217 to 870 s each on 16 vCPUs (AMD EPYC, Intel Xeon).", "melt and quench of the insulator on the channel with PET-MAD, 10 runs (274 atoms): 856 to 3,423 s each on 16 vCPUs (AMD EPYC, Intel Xeon).", "r²SCAN relaxation of the stack in our DFT code, 10 runs (370 atoms): 209 to 352 s each on 16 vCPUs (AMD EPYC)."]}